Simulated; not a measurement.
{"formula": "ZrAs2Se", "space_group": "P4mm", "property": "Bader charges", "method": {"name": "r²SCAN+rVV10, with Bader's analysis of the density", "program": "our DFT code", "known_error": "In our tests on over 100 crystals, our DFT code's and VASP's mean charges of an element differed by 0.01 e in the median, and by about 0.3 e at most, in perchlorates, where our DFT code's match a calculation with all the electrons."}, "notes": ["A Bader charge is not an oxidation state: in a salt it's usually smaller, and in an alloy it also counts how the atoms share the space.", "Our own script averages the atoms' charges, and gives any maximum of the density on a bond between two like atoms of a non-metal or metalloid to those atoms.", "Electrons between the atoms, as in an electride, count as an atom's unless the density has a maximum there."], "values": {"mean_charges_e": {"Zr": 1.79, "As": -0.34, "Se": -1.11}, "mean_basin_volumes_Å3": {"Zr": 14.5, "As": 22.4, "Se": 31.4}}, "structure": {"cell": {"a": 3.632, "c": 6.881}, "sites": [["Zr", "1a", 0, 0, 0], ["As", "2c", 0.5, 0, 0.3236], ["Se", "1b", 0.5, 0.5, 0.8394]], "relaxed_in": "r²SCAN+rVV10", "starting_structure": "a calculated one from the Alexandria database"}, "ground_state": {"method": "r²SCAN+rVV10", "program": "our DFT code", "energy_above_hull_meV_per_atom": 127, "magnetic_order": "none"}, "notes_on_the_results": {"notes": ["The remaining notes are on the crystal's structure and ground state.", "The crystal's relaxation began in space group Pm with 4 atoms in the primitive cell, and ended within 0.03 Å of the higher symmetry of space group P4mm."]}, "run_times": {"this_property": ["Our DFT code, r²SCAN+rVV10 single point with Bader charges (4 atoms, 2,352 k-points): 13 s on 16 vCPUs (AMD EPYC)."]}}